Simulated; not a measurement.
{"material": "amorphous AlLaO₃ on Si", "family": "amorphous insulators on silicon, germanium and other cubic channels", "design": {"channel": "Si", "host": "Al", "guest": "La", "share": 0.5, "nitrogen": 0}, "what": "one cell of amorphous AlLaO₃", "formula": "Al21La21O63", "method": "Quenched from the melt with the learned potential PET-MAD, which also gave the vibrations, and relaxed with its cell in r²SCAN (our DFT code). The gap with vibrations is from one snapshot, so its difference from the gap at rest is noisy. A gap is at Γ. It passes over one filled level for every 20 anions, and up to as many empty ones that are spread over fewer than ten atoms. The optical permittivity is from r²SCAN in VASP.", "check_against_measurements": {"summary": "This method failed its check, against internal photoemission from one group on 12 channels and photoemission from seven groups on silicon. Between channels, a change in the insulator's conduction edge over the channel's valence edge was 0.68 eV off (root mean square), where 0.5 was allowed and predicting no change gives 0.70. A change of insulator was 0.69 eV off for electrons, against 0.64, and 0.87 for holes, against 0.92. Without silica, both were about twice as far off as predicting no change. Against internal photoemission, the conduction edges of insulators other than silica lay 0.5 eV too low on silicon, on average, and 0.5 eV too high on germanium. Barriers for holes were 0.7 eV too high on average, and Al₂O₃'s and HfO₂'s on silicon 0.9 to 2.3 eV too high. Nine of the alloy channels weren't compared, SiGe among them. The channel's gap, which the barrier for electrons subtracts, is unchecked, as are the density, the permittivity and the bonds.", "properties": {}}, "caveats": ["By our own rule, a cell is partly crystallised if its cations' strongest Bragg peak is over half a perfect crystal's. Glassy ones have 0.15 to 0.4 of it, and some lie between.", "The hybrid's gaps of these glasses can miss those of real films by about 2 eV either way. Silica's is 9.9 eV against a measured 8.9 (Afanas'ev and Stesmans, 2000)."], "quench_ps": 13.8, "partly_crystallised": false, "density_g_cm3": 4.666, "optical_permittivity_zz": 3.313, "gap_ev": {"r2scan": 4.232, "hse06": 5.27, "dielectric_dependent_pbe0": 6.474, "dielectric_dependent_pbe0_with_vibrations": 6.23}, "cations": {"Al": {"anions_around": 4.0, "median_bond_angstrom": 1.766}, "La": {"anions_around": 6.619, "median_bond_angstrom": 2.482}}, "largest_force_left_ev_angstrom": 0.41, "structure_from_learned_potential": {"lattice_angstrom": [[11.663, 0.0, 0.0], [0.0, 11.663, 0.0], [0.0, 0.0, 11.663]], "sites_fractional": [["O", 0.7876, 0.6053, 0.2847], ["La", 0.9855, 0.6965, 0.6771], ["O", 0.9853, 0.7035, 0.1291], ["O", 0.941, 0.7859, 0.4809], ["O", 0.9566, 0.6587, 0.8883], ["O", 0.7847, 0.9359, 0.1747], ["Al", 0.8018, 0.4796, 0.6848], ["Al", 0.6473, 0.8616, 0.1801], ["La", 0.7608, 0.7175, 0.4581], ["Al", 0.3921, 0.0809, 0.0749], ["Al", 0.9933, 0.7648, 0.9903], ["Al", 0.53, 0.8871, 0.4495], ["Al", 0.4568, 0.4334, 0.0681], ["O", 0.7544, 0.5355, 0.8179], ["O", 0.259, 0.1542, 0.0279], ["O", 0.8067, 0.2987, 0.982], ["Al", 0.4985, 0.2327, 0.8784], ["O", 0.5701, 0.4716, 0.1649], ["O", 0.1698, 0.6123, 0.7858], ["La", 0.1729, 0.6391, 0.2146], ["O", 0.9912, 0.4792, 0.1995], ["O", 0.7649, 0.1529, 0.2686], ["La", 0.4347, 0.7314, 0.045], ["Al", 0.8384, 0.0248, 0.2873], ["O", 0.1135, 0.0155, 0.7769], ["O", 0.8347, 0.5863, 0.5855], ["O", 0.4203, 0.7813, 0.4621], ["O", 0.3783, 0.6805, 0.2322], ["O", 0.8039, 0.5598, 0.0574], ["La", 0.9193, 0.458, 0.9376], ["La", 0.976, 0.2463, 0.5775], ["Al", 0.4354, 0.6616, 0.366], ["O", 0.3307, 0.3695, 0.1174], ["La", 0.1307, 0.9903, 0.1617], ["O", 0.638, 0.9367, 0.8163], ["O", 0.8803, 0.865, 0.9733], ["O", 0.3329, 0.7688, 0.8429], ["O", 0.1578, 0.8314, 0.6092], ["Al", 0.8446, 0.9905, 0.0429], ["O", 0.4796, 0.1554, 0.1712], ["La", 0.3566, 0.1541, 0.6199], ["O", 0.7638, 0.1752, 0.5824], ["La", 0.7526, 0.7178, 0.9168], ["La", 0.5239, 0.4281, 0.4894], ["O", 0.3358, 0.9409, 0.0648], ["La", 0.6595, 0.2759, 0.1528], ["O", 0.6283, 0.8592, 0.5607], ["Al", 0.0613, 0.3731, 0.2839], ["O", 0.6757, 0.4043, 0.6423], ["O", 0.4672, 0.5932, 0.664], ["Al", 0.2074, 0.296, 0.0664], ["O", 0.7256, 0.0779, 0.9882], ["O", 0.6379, 0.2187, 0.8055], ["La", 0.552, 0.5056, 0.818], ["O", 0.2377, 0.6432, 0.0351], ["O", 0.1832, 0.4536, 0.3312], ["O", 0.0041, 0.3148, 0.4097], ["O", 0.577, 0.6063, 0.3676], ["O", 0.865, 0.1304, 0.7995], ["O", 0.2638, 0.0685, 0.2796], ["Al", 0.6454, 0.5898, 0.2261], ["O", 0.3575, 0.5588, 0.4456], ["O", 0.3981, 0.2917, 0.7859], ["O", 0.2002, 0.0606, 0.5422], ["O", 0.3934, 0.9822, 0.7175], ["O", 0.4776, 0.0933, 0.939], ["Al", 0.2492, 0.4513, 0.4628], ["La", 0.337, 0.2454, 0.2885], ["Al", 0.1151, 0.9761, 0.633], ["La", 0.2193, 0.4066, 0.7775], ["O", 0.171, 0.8305, 0.2728], ["O", 0.9705, 0.0686, 0.0516], ["Al", 0.6632, 0.255, 0.6578], ["La", 0.287, 0.6673, 0.6237], ["O", 0.9766, 0.0063, 0.5774], ["Al", 0.9446, 0.9315, 0.4493], ["O", 0.919, 0.3932, 0.7227], ["Al", 0.6006, 0.9997, 0.945], ["O", 0.1241, 0.8216, 0.9442], ["O", 0.5988, 0.8798, 0.3188], ["O", 0.7975, 0.9709, 0.426], ["Al", 0.7646, 0.1915, 0.8909], ["La", 0.0401, 0.1631, 0.8817], ["O", 0.5668, 0.7001, 0.8697], ["Al", 0.2082, 0.6992, 0.9015], ["O", 0.8313, 0.7965, 0.7239], ["O", 0.1351, 0.2519, 0.7112], ["O", 0.1873, 0.4972, 0.5901], ["O", 0.9852, 0.9962, 0.3172], ["O", 0.5672, 0.3006, 0.3457], ["O", 0.4574, 0.0195, 0.4614], ["La", 0.5094, 0.8151, 0.722], ["O", 0.1238, 0.3465, 0.9505], ["O", 0.5353, 0.3284, 0.9867], ["O", 0.5759, 0.907, 0.056], ["La", 0.2671, 0.9241, 0.4125], ["La", 0.6317, 0.128, 0.4218], ["Al", 0.8919, 0.5903, 0.1759], ["O", 0.4337, 0.5389, 0.9684], ["O", 0.3365, 0.3282, 0.4814], ["O", 0.1321, 0.2722, 0.1938], ["La", 0.2767, 0.9591, 0.8718], ["O", 0.6308, 0.7151, 0.1434], ["O", 0.5397, 0.2319, 0.5777], ["La", 0.7865, 0.976, 0.6751]]}, "structure_after_r2scan": {"lattice_angstrom": [[11.908, 0.082, 0.54], [0.082, 11.782, -0.126], [0.54, -0.126, 11.42]], "sites_fractional": [["O", 0.7775, 0.6067, 0.2731], ["La", 0.9848, 0.6711, 0.6248], ["O", 0.9668, 0.68, 0.1042], ["O", 0.9557, 0.7523, 0.4366], ["O", 0.937, 0.6614, 0.8578], ["O", 0.7786, 0.9286, 0.1699], ["Al", 0.7821, 0.4772, 0.6676], ["Al", 0.6468, 0.8558, 0.1761], ["La", 0.7606, 0.7273, 0.4514], ["Al", 0.3916, 0.0728, 0.0911], ["Al", 0.9735, 0.7546, 0.9734], ["Al", 0.5291, 0.8881, 0.464], ["Al", 0.4921, 0.4237, 0.0851], ["O", 0.7486, 0.535, 0.8127], ["O", 0.2662, 0.1462, 0.0484], ["O", 0.8396, 0.2869, 0.9326], ["Al", 0.5186, 0.2337, 0.8933], ["O", 0.6021, 0.4628, 0.1736], ["O", 0.1864, 0.5785, 0.8298], ["La", 0.1526, 0.6714, 0.2494], ["O", 0.005, 0.5228, 0.2636], ["O", 0.7766, 0.143, 0.2618], ["La", 0.4357, 0.7384, 0.0587], ["Al", 0.8236, 0.003, 0.2955], ["O", 0.1222, 0.014, 0.7682], ["O", 0.8103, 0.5805, 0.5651], ["O", 0.4169, 0.7916, 0.4924], ["O", 0.3606, 0.7293, 0.2659], ["O", 0.8594, 0.4599, 0.0885], ["La", 0.9286, 0.4695, 0.89], ["La", 0.966, 0.2422, 0.5692], ["Al", 0.4256, 0.6791, 0.3845], ["O", 0.3647, 0.3493, 0.1085], ["La", 0.0588, 0.1366, 0.2188], ["O", 0.6487, 0.943, 0.8125], ["O", 0.8732, 0.8634, 0.959], ["O", 0.3233, 0.7698, 0.8559], ["O", 0.1327, 0.7999, 0.6371], ["Al", 0.8503, 0.9899, 0.0388], ["O", 0.4395, 0.106, 0.2284], ["La", 0.3462, 0.1324, 0.6303], ["O", 0.7671, 0.1818, 0.5603], ["La", 0.7481, 0.7471, 0.8523], ["La", 0.5035, 0.4312, 0.5042], ["O", 0.3437, 0.9325, 0.0832], ["La", 0.7401, 0.3105, 0.1182], ["O", 0.6195, 0.8547, 0.5697], ["Al", 0.0746, 0.399, 0.2909], ["O", 0.6595, 0.4002, 0.642], ["O", 0.4144, 0.5234, 0.6853], ["Al", 0.2409, 0.2965, 0.0472], ["O", 0.7431, 0.0806, 0.9765], ["O", 0.6469, 0.2045, 0.7927], ["La", 0.5432, 0.5075, 0.8256], ["O", 0.2456, 0.6627, 0.0698], ["O", 0.1929, 0.4598, 0.346], ["O", 0.0105, 0.289, 0.3718], ["O", 0.5614, 0.6152, 0.3737], ["O", 0.883, 0.1263, 0.7551], ["O", 0.2124, 0.1126, 0.3139], ["Al", 0.6398, 0.5935, 0.2346], ["O", 0.3475, 0.5752, 0.4604], ["O", 0.4154, 0.2983, 0.8194], ["O", 0.2379, 0.0062, 0.5432], ["O", 0.3766, 0.0072, 0.7751], ["O", 0.5014, 0.1057, 0.9737], ["Al", 0.2405, 0.4748, 0.482], ["La", 0.3232, 0.27, 0.3017], ["Al", 0.1217, 0.9498, 0.6257], ["La", 0.2484, 0.3994, 0.7553], ["O", 0.1444, 0.8472, 0.3459], ["O", 0.9708, 0.0732, 0.0404], ["Al", 0.6533, 0.249, 0.6398], ["La", 0.2852, 0.6793, 0.6534], ["O", 0.0017, 0.9767, 0.5452], ["Al", 0.0069, 0.8916, 0.4097], ["O", 0.9064, 0.4005, 0.6868], ["Al", 0.6162, 0.0064, 0.9512], ["O", 0.1105, 0.7984, 0.9453], ["O", 0.5878, 0.8879, 0.3188], ["O", 0.7918, 0.9388, 0.4298], ["Al", 0.7773, 0.1787, 0.8567], ["La", 0.042, 0.172, 0.8601], ["O", 0.5578, 0.7063, 0.8468], ["Al", 0.2113, 0.6864, 0.9289], ["O", 0.8292, 0.7949, 0.6732], ["O", 0.1247, 0.2542, 0.6886], ["O", 0.1556, 0.5377, 0.5974], ["O", 0.9702, 0.977, 0.291], ["O", 0.5127, 0.3089, 0.3408], ["O", 0.4633, 0.0218, 0.4821], ["La", 0.4952, 0.8543, 0.7398], ["O", 0.16, 0.3257, 0.9299], ["O", 0.5799, 0.33, 0.9895], ["O", 0.5867, 0.9028, 0.0518], ["La", 0.3085, 0.9448, 0.3461], ["La", 0.5896, 0.1392, 0.3711], ["Al", 0.8992, 0.571, 0.1825], ["O", 0.4626, 0.5435, 0.0093], ["O", 0.3141, 0.3502, 0.5161], ["O", 0.1425, 0.3187, 0.1719], ["La", 0.233, 0.9523, 0.9171], ["O", 0.6222, 0.7108, 0.1461], ["O", 0.5311, 0.2281, 0.5694], ["La", 0.7926, 0.982, 0.6284]]}, "run_times": ["r²SCAN and HSE06 on the channel's crystal in our DFT code (8 atoms): 26 s on 16 vCPUs (Intel Xeon).", "melt, quench and vibrations of the glass with PET-MAD, 6 runs (105 atoms): 854 to 948 s each on 4 vCPUs (Intel Xeon).", "r²SCAN relaxation of the glass in our DFT code, 6 runs (105 atoms): 147 to 746 s each on 16 vCPUs (AMD EPYC, Intel Xeon).", "levels of the glass in our DFT code, once with HSE06 and twice with dielectric-dependent PBE0, 6 runs (105 atoms): 318 to 396 s each on 16 vCPUs (AMD EPYC, Intel Xeon).", "melt and quench of the insulator on the channel with PET-MAD, 10 runs (219 atoms): 588 to 718 s each on 16 vCPUs (Intel Xeon).", "r²SCAN relaxation of the stack in our DFT code, 10 runs (219 atoms): 97 to 202 s each on 16 vCPUs (AMD EPYC, Intel Xeon)."]}